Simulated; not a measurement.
{"formula": "ZnS", "space_group": "P6_3mc", "property": "elastic stiffness", "method": {"name": "r²SCAN, from the stresses under strains of about 1% with the atoms relaxed, at 0 K", "program": "dft", "known_error": "In our tests of r²SCAN on semiconductors and insulators without moments, the bulk modulus was typically 6% from the measured one (167 crystals), and the shear modulus 4%, mostly too high (57)."}, "notes": ["The constants are the independent ones, in Voigt's notation, with x along a and y in the plane of a and b.", "The first three moduli are a polycrystal's, as Hill's means of Reuss's and Voigt's bounds, and they give the sound speeds and the Debye temperature. The hydrostatic bulk modulus is a single crystal's, in the limit of zero pressure. The minimum conductivity is Cahill's estimate of what vibrations alone would carry in the same solid fully disordered, at high temperature, and isn't the crystal's.", "An elastically stable crystal can still have unstable vibrations.", "The remaining notes are on the crystal's structure and ground state.", "The gap in r²SCAN is typically 20 to 30% too narrow, by our tests."], "structure": {"cell": {"a": 3.81, "c": 43.577}, "sites": [["Zn", "2a", 0, 0, 0], ["Zn", "2a", 0, 0, 0.2142], ["Zn", "2b", "1/3", "2/3", 0.0714], ["Zn", "2b", "1/3", "2/3", 0.2856], ["Zn", "2b", "1/3", "2/3", 0.4286], ["Zn", "2b", "1/3", "2/3", 0.6428], ["Zn", "2b", "1/3", "2/3", 0.8571], ["S", "2a", 0, 0, 0.0535], ["S", "2a", 0, 0, 0.2677], ["S", "2b", "1/3", "2/3", 0.1249], ["S", "2b", "1/3", "2/3", 0.3391], ["S", "2b", "1/3", "2/3", 0.4821], ["S", "2b", "1/3", "2/3", 0.6963], ["S", "2b", "1/3", "2/3", 0.9107]], "relaxed_in": "r²SCAN", "starting_structure": "a calculated one from the Materials Project"}, "values": {"bulk_modulus_GPa": 78.5, "shear_modulus_GPa": 35.8, "young_modulus_GPa": 93.1, "poisson_ratio": 0.3, "elastically_stable": true, "elastic_constants_GPa": {"C11": 130, "C12": 60.2, "C13": 45.2, "C33": 146, "C44": 30.9}, "density_g_per_cm3": 4.13, "hydrostatic_bulk_modulus_GPa": 78.5, "bulk_modulus_bounds_GPa": [78.5, 78.5], "shear_modulus_bounds_GPa": [35.2, 36.3], "universal_anisotropy_index": 0.17, "bulk_over_shear_modulus": 2.2, "young_moduli_along_x_y_z_GPa": [97.4, 97.4, 125], "linear_compressibilities_along_x_y_z_per_TPa": [4.26, 4.26, 4.2], "longitudinal_sound_speed_km_per_s": 5.52, "transverse_sound_speed_km_per_s": 2.94, "mean_sound_speed_km_per_s": 3.29, "debye_temperature_K": 363, "minimum_lattice_thermal_conductivity_W_per_m_K": 0.87}, "measured": ["Measured on ZnS (cubic, F-43m): Debye temperature 315 K (300 K).", "Measured on ZnS (phase not stated): Debye temperature 315 K (calorimetric, low-temperature limit).", "Measured on ZnS (cubic, F-43m): Debye temperature 330 K.", "Measured on ZnS (phase not stated): Poisson's ratio 0.31 (ceramic, 293 K, polycrystal average computed from measured single-crystal data).", "Measured on ZnS (F-43m): Poisson's ratio 0.32 (295 K, Voigt-Reuss-Hill average of measured elastic constants).", "Measured on ZnS (phase not stated): Poisson's ratio 0.29 (CVD).", "Measured on ZnS (zincblende, F-43m): Young's modulus 75 GPa.", "Measured on ZnS (F-43m): Young's modulus 74.5 GPa (Cleartran).", "Measured on ZnS (phase not stated): Young's modulus 74.5 GPa (FLIR grade).", "Measured on ZnS (β, F-43m): bulk modulus 76.6 GPa.", "Measured on ZnS (sphalerite, F-43m): bulk modulus 77.1 GPa (298 K, adiabatic).", "Measured on ZnS (phase not stated): bulk modulus 76.37 GPa.", "Measured on ZnS (phase not stated): density 4 g/cm³ (powder, typical pigment grade).", "Measured on ZnS (wurtzite 2H, P63mc): density 4.09 g/cm³ (X-ray density).", "Measured on ZnS (phase not stated): density 4 g/cm³ (pigment).", "Measured on ZnS (phase not stated): longitudinal speed of sound 5.47 km/s.", "Measured on ZnS (sphalerite, F-43m): longitudinal speed of sound 5.38 km/s (isotropic polycrystal average).", "Measured on ZnS (cubic, F-43m): shear modulus 33 GPa (polycrystal, 293 K, isotropic average from single-crystal data).", "Measured on ZnS (sphalerite, F-43m): shear modulus 32.3 GPa (isotropic polycrystalline average).", "Measured on ZnS (F-43m): shear modulus 31.5 GPa (295 K, Voigt-Reuss-Hill average of measured elastic constants).", "Measured on ZnS (F-43m): transverse speed of sound 2.776 km/s (295 K, Voigt-Reuss-Hill average of measured elastic constants).", "Measured on ZnS (sphalerite, F-43m): transverse speed of sound 2.56 km/s.", "Measured on ZnS (sphalerite, F-43m): transverse speed of sound 2.56 km/s (mean value for mineral)."], "ground_state": {"method": "r²SCAN", "program": "dft", "energy_above_hull_meV_per_atom": 0, "magnetic_order": "none"}, "run_times": {"this_property": ["r²SCAN relaxation in a fixed cell for the elastic constants, 5 runs (28 atoms, 64 k-points): from 14 s (1 step) to 72 s (4 steps) on 16 vCPUs (AMD EPYC), summing to 3.4 min."]}}